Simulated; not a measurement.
{"formula": "Zn4O3S", "space_group": "I-42m", "property": "surface energy and band edges", "of": {"face": "(1 0 2)", "termination": "Zn, with Zn2O3S at 0.17 Å beneath it as cut"}, "method": {"name": "r²SCAN on a slab, with HSE06 for the band edges that are marked so", "program": "dft", "known_error": "In our tests on ten faces, ionisation energies were on average 0.4 eV off in HSE06 and 0.8 in r²SCAN, and up to 1.1 and 1.7 too low (MgO), and seven faces' affinities 0.3 and 0.4 eV off on average, and up to 0.9 and 1.2; the surface energy is untested."}, "notes": ["The cut breaks 9.4 Zn–O (1.98 to 2.01 Å) and 3.1 Zn–S (2.27 Å) bonds per nm², for the two new faces together.", "The slab is bare and stoichiometric. A learned potential (PET-OMat) chose its cut and starting positions, from which r²SCAN relaxed it, with its middle held. A reconstruction may have been missed.", "The remaining notes are on the crystal's structure and ground state.", "The gap of an oxide of Zn, Cd, In or tetravalent Sn in r²SCAN is often half the real one."], "values": {"surface_energy_J_per_m2": 0.8, "ionisation_energy_eV": 6.23, "electron_affinity_eV": 4.91, "ionisation_energy_hse06_eV": 6.9, "electron_affinity_hse06_eV": 4.55, "gap_at_face_eV": 1.33, "tensile_surface_stress_averaged_over_directions_N_per_m": -0.3, "outer_atoms_move_out_from_slab_middle_A": {"Zn": -0.35}}, "structure": {"cell": {"a": 4.782, "c": 9.38}, "sites": [["Zn", "8i", 0.2231, 0.2231, 0.1367], ["O", "2a", 0, 0, 0], ["O", "4d", 0, 0.5, 0.25], ["S", "2b", 0, 0, 0.5]], "relaxed_in": "r²SCAN", "starting_structure": "a calculated one from the Open Quantum Materials Database", "slab": {"atoms": 80, "thickness_A": 16.7, "surface_cell": {"a": 4.78, "b": 13.4, "gamma": 90.0}}}, "ground_state": {"method": "r²SCAN", "program": "dft", "energy_above_hull_meV_per_atom": 68, "magnetic_order": "none"}, "run_times": {"this_property": ["The learned potential PET-OMat, first guess at the structure, which DFT may not use (8 atoms): 13 s on 4 vCPUs (AMD EPYC).", "The learned potential PET-OMat, screening and relaxations of candidate slabs, 3 runs (at most 128 atoms): from 54 s (1 face) to 5.7 min (12 faces) on 16 vCPUs (AMD EPYC), summing to 7.6 min.", "r²SCAN relaxation in a fixed cell, 6 runs (cell with vacuum): from 11 s (24 atoms, 16 k-points, 3 steps) to 50 s (80 atoms, 8 k-points, 4 steps) on 16 vCPUs (AMD EPYC), summing to 2.3 min.", "r²SCAN single point, 6 runs (cell with vacuum): from 15 s (40 atoms, 25 k-points) to 54 s (80 atoms, 10 k-points) on 16 vCPUs (AMD EPYC), summing to 2.4 min.", "r²SCAN single point, 8 runs: from 6 s (8 atoms, 128 k-points) to 37 s (32 atoms, 16 k-points, cell with vacuum) on 4 vCPUs (AMD EPYC), summing to 2.6 min.", "r²SCAN single point with band energies, 3 runs (cell with vacuum): from 32 s (40 atoms, 25 k-points, bands at 24 k-points) to 80 s (80 atoms, 10 k-points, bands at 18 k-points) on 16 vCPUs (AMD EPYC), summing to 2.5 min.", "r²SCAN single point with band energies, 2 runs (8 atoms, bands at 1 k-point): 7 s (75 k-points) and 8 s (147 k-points) on 4 vCPUs (AMD EPYC).", "HSE06 single point with band energies (8 atoms, 147 k-points, bands at 1 k-point): 20 s on 16 vCPUs (AMD EPYC).", "HSE06 single point, 3 runs (cell with vacuum): from 27 s (24 atoms, 9 k-points) to 85 s (56 atoms, 3 k-points) on 16 vCPUs (AMD EPYC), summing to 2.6 min.", "Together these used 4.9 vCPU-hours.", "These runs were for 3 cuts of its faces together."]}}